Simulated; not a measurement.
{"formula": "CoPtP", "space_group": "P4/nmm", "property": "Bader charges", "method": {"name": "r²SCAN, with Bader's analysis of the density", "program": "our DFT code", "known_error": "In our tests on over 100 crystals, our DFT code's and VASP's mean charges of an element differed by 0.01 e in the median, and by about 0.3 e at most, in perchlorates, where our DFT code's match a calculation with all the electrons."}, "notes": ["A Bader charge is not an oxidation state: in a salt it's usually smaller, and in an alloy it also counts how the atoms share the space.", "Our own script averages the atoms' charges, and gives any maximum of the density on a bond between two like atoms of a non-metal or metalloid to those atoms.", "Electrons between the atoms, as in an electride, count as an atom's unless the density has a maximum there.", "The values leave out spin–orbit coupling.", "The remaining notes are on the crystal's structure and ground state.", "r²SCAN puts the magnetic metals Cr, Fe and Co too low in energy beside many of their compounds, so one that has been made can seem unstable, most of all where that element is among its competing phases."], "values": {"mean_charges_e": {"Co": 0.2, "Pt": -0.14, "P": -0.06}, "mean_basin_volumes_Å3": {"Co": 9.4, "Pt": 16.4, "P": 11.8}}, "structure": {"origin_choice": 2, "cell": {"a": 3.622, "c": 5.734}, "sites": [["Co", "2a", 0.75, 0.25, 0], ["Pt", "2c", 0.25, 0.25, 0.3867], ["P", "2c", 0.25, 0.25, 0.7826]], "relaxed_in": "r²SCAN", "starting_structure": "a calculated one from the Alexandria database"}, "ground_state": {"method": "r²SCAN", "program": "our DFT code", "energy_above_hull_meV_per_atom": 50, "magnetic_order": "none"}, "run_times": {"this_property": ["Our DFT code, r²SCAN single point with Bader charges (6 atoms, 1,210 k-points): 22 s on 4 vCPUs (AMD EPYC)."]}}